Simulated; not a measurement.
{"formula": "Ag5SbS4", "space_group": "Cmc2_1", "property": "relaxed structure and ground state", "method": {"name": "PBE", "program": "VASP 6.6.1", "in_general": "The crystal is relaxed with density functional theory in VASP, a plane-wave PAW code, using PBE, a GGA functional, with spin. DFT starts from a learned potential's guess (PET-MAD or PET-OMat) where that lies near the starting structure, and from the starting structure too where the guess goes far. A few collinear magnetic orders are tried wherever a moment survives, and the relaxation keeps the starting symmetry unless such an order lowers it. All this is at 0 K, for perfectly ordered crystals, without zero-point energy, spin–orbit coupling, a Hubbard U or long-range dispersion forces. VASP gives the energies, forces and stresses, and our own optimiser moves the atoms and the cell, with the stress corrected for the finite cutoff."}, "structure": {"cell": {"a": 7.736, "b": 12.53, "c": 9.206}, "sites": [["Ag", "4a", 0, 0.1361, 0], ["Ag", "8b", 0.1979, 0.0665, 0.3614], ["Ag", "8b", 0.1882, 0.3872, 0.1717], ["Sb", "4a", 0, 0.3231, 0.5562], ["S", "4a", 0, 0.0138, 0.6727], ["S", "4a", 0, 0.4824, 0.9836], ["S", "8b", 0.2368, 0.2709, 0.392]], "relaxed_in": "PBE", "starting_structure": "a measured one from the Crystallography Open Database", "before_relaxation": {"space_group": "Cmc2_1", "cell": {"a": 7.833, "b": 12.458, "c": 8.527}, "sites": [["Ag", "4a", 0, 0.1451, 0], ["Ag", "8b", 0.1861, 0.0648, 0.3393], ["Ag", "8b", 0.1856, 0.3769, 0.1554], ["Sb", "4a", 0, 0.3309, 0.5687], ["S", "4a", 0, 0.0276, 0.6461], ["S", "4a", 0, 0.4858, 0.964], ["S", "8b", 0.2294, 0.267, 0.4008]]}}, "values": {"volume_Å3_per_atom": 22.31, "density_g_per_cm3": 5.88, "formation_energy_eV_per_atom": -0.1, "band_gap_eV": 0.54, "least_direct_gap_eV": 0.54, "magnetic_order": "none"}, "measured": ["Measured at an unlisted temperature: a = 7.833 Å, b = 12.458 Å and c = 8.527 Å (Leitl et al., Mineralogical Magazine, 2009; COD 9013429). The relaxed volume is 7.2% larger. In the measured cell, the relaxed fractional coordinates put every atom within 0.23 Å of its measured place."], "notes_on_the_results": {"notes": ["Relaxed Ag₅SbS₄: space group Cmc2_1, 20 atoms in the primitive cell, 22.31 Å³ per atom, 5.88 g/cm³", "Neighbours: Ag1 has 4 S (1 at 2.46, 2 at 2.55 and 1 at 3.38 Å) and 2 Ag at 3.23 Å [AgS₄, with angles of 82, 103, 106 and 127°]. Ag2 has 4 S (3 at 2.53 to 2.66 and 1 at 3.32 Å) and 4 Ag at 2.98 to 3.23 Å [1 more S at 3.75 Å]. Ag3 has 4 S (3 at 2.52 to 2.71 and 1 at 3.30 Å) and 3 Ag (1 at 2.91, 1 at 2.98 and 1 at 3.05 Å) [AgS₄, with angles of 81 to 154°; 1 more S at 3.61 Å]. Sb has 3 S (2 at 2.46 and 1 at 2.53 Å) [SbS₃ trigonal pyramid]. S1 has 8 Ag (5 at 2.46 to 2.71 and 3 at 3.32 to 3.38 Å). S2 has 1 Sb at 2.53 Å and 4 Ag (2 at 2.56 and 2 at 2.66 Å). S3 has 1 Sb at 2.46 Å and 4 Ag (3 at 2.52 to 2.59 and 1 at 3.30 Å). The shortest Ag–Sb distance is 3.73 Å.", "Formation energy: −0.100 eV per atom, from fcc Ag (space group Fm-3m), rhombohedral Sb (space group R-3m) and orthorhombic S₈ (space group Fddd).", "Magnetism: no moments survive from a start with parallel spins.", "Band gap (PBE): 0.54 eV, direct, at Γ."]}, "run_times": {"this_calculation": ["VASP, PBE single point, 3 runs (20 atoms): from 1.9 min (16 k-points, spin-polarised, light settings) to 3.8 min (64 k-points) on 32 vCPUs (AMD EPYC), summing to 8.3 min.", "The learned potential PET-OMat, finite-difference Hessian to precondition DFT's relaxation (20 atoms): 11 s on 4 vCPUs (Intel Xeon).", "VASP, PBE relaxation (20 atoms, 36 k-points, 6 steps): 8.3 min on 32 vCPUs (Intel Xeon).", "VASP, PBE single point with band energies (20 atoms, 48 k-points, bands at 67 k-points): 9.2 min on 32 vCPUs (AMD EPYC).", "Together these used 14 vCPU-hours."]}}